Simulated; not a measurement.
{"defect": "interstitial H", "place": "1.8 Å into the amorphous SiO₂ from interface 2, 4H-SiC(1-100) under SiO₂", "stack": "SiO₂ on 4H-SiC(1-100)", "series": ["interstitial H in a stack of SiO₂ on 4H-SiC(1-100), by its depth at interface 2, 4H-SiC(1-100) under SiO₂"], "model": "The clean cell has 265 atoms and is 12.3 × 10.1 Å in the plane. It repeats 13 Å of 4H-SiC and 12 Å of amorphous SiO₂, with no vacuum. In the plane the 4H-SiC has r²SCAN's lattice constant (a = 3.078 Å). The film is one small, fully bonded network of about 2.2 g/cm³, which stands in for the glass. Interface 1 has seven Si–O, four C–Si and three C–O bonds to the film. Interface 2 has seven Si–O, five C–Si and two C–O bonds to the film. The cell is one of 48 networks that were annealed by switching bonds under a model of springs, with four H atoms on chosen sorts of site. The learned potential PET-MAD relaxed the lowest, and r²SCAN chose among eight for a low energy, a clean gap, a small field in the channel and a usual density. The cell was aged until 47 anneals and pushes with PET-MAD proposed nothing that r²SCAN put 0.01 eV lower. r²SCAN then relaxed its atoms and its period. A real interface has many local structures, and this is only one.", "method": "Plane-wave PAW DFT in our DFT code, with waves that fade out about a cutoff of 510 eV and end at 561, the one k-point (¼, ¼, ¼) and 0.01 eV of Gaussian smearing. The meta-GGA r²SCAN and the screened hybrid HSE06 each relaxed all the atoms, at a fixed lattice. The learned potential PET-MAD, which knows no charge, relaxed 66 starts near this site and proposed 30 forms. Rough neutral single points, and then the relaxed states' orbitals, suggested which charges could be stable with the Fermi level between about -1.6 and 4.7 eV on HSE06's scale below. No charge past ±4 was tried, nor past ±2 in a cell that differs from the clean one only by an O atom or an added H. r²SCAN relaxed the likeliest forms, and some that were built by rule, with the charge +1, 0 or −1. In each charge that it held, it also relaxed any new form among the lowest two that another learned potential found from those forms and 32 or more distortions. That search had two rounds, whose starts and forms are counted together, repeats included. The second had more and other distortions, and handed up to twice as many forms to r²SCAN. HSE06 relaxed the lowest of them and further starts, with the charge +1, 0 or −1. Each charge's lowest state was then solved again, in every functional, with a free spin and a search for lower electronic states. A charge counts only if it stays at the defect. Its periodic images are removed by this study's own solution of Komsa and Pasquarello's model, with a Gaussian charge and a fitted dipole between layers of calculated permittivity, lined up at the far atoms. As a check, HSE06 relaxed each state again in a cell of twice the area, without that search. A layer's band edges are calculated apart, in the same functional on a k-mesh, and lined up by the potential at its inner atoms. They are the bulk material's, and lack a thin layer's confinement, though a monolayer's are those of the lone sheet. A crystal's have r²SCAN's shift from spin–orbit coupling, which nothing else has, and a glass's lie in the tails of its bands. No energy has vibrations or temperature.", "known_errors": "Against 10 measured levels of dangling bonds at Si and SiC under SiO₂, HSE06 was 0.58 eV off on average (28% of the gap). That failed our check, as it did no better between like cases than predicting no change. On Si its +1/0 levels were on average 0.31 eV too low (28%), and its 0/−1 levels 0.13 eV too high (12%). On SiC those of a C adatom over a second-layer C, which may not be the measured centre, were 2.01 eV too high (62%). On the hollow site, which was tried afterwards, its +1/0 level was 0.43 eV too low (13%), and its 0/−1 level 0.92 eV too high (28%). Against 46 measured levels of main-group defects in bulk crystals, placed in the middle of such stacks' channels, HSE06 gave a value for 43, and was 0.13 eV off on average (7% of the gap). That missed our marks, but beat predicting no change between like cases. Against 24 measured levels of transition metals placed likewise, HSE06 was 0.18 eV off on average (13% of the gap). That passed our check. Against 9 measured levels in insulators, which are less surely assigned, HSE06 gave a value for 7, and was 0.54 eV off on average (8% of the insulator's calculated gap), mostly too low. That missed our marks, but beat predicting no change between like cases. Against 36 measured valence offsets at insulators, HSE06 was 0.73 eV off on average (36% of their size), mostly too low. That missed our marks, but beat predicting no change between like cases. HSE06's isotropic hyperfine couplings were a median of 22% from 9 measured ones. That missed our marks, but beat predicting no change between like cases. A 4×4 k-mesh moved r²SCAN's formation energies of seven defects by up to 0.03 eV (about 1%) in a stack on Si that is 12 Å wide, and a Si vacancy's by 0.18 eV (about 5%) in one of 11 Å. The search for forms had one round unless the method says two, and it can miss a lower one, above all in a glass. After one round, a harder search put some charge over 0.1 eV lower in r²SCAN in 18 of 70 random defects, by 0.55 eV on average (19% of those formation energies) and up to 1.3. After two, a third round did so in 8 of 50 others, by 0.47 eV on average (23% of those formation energies) and up to 1.0. A state with fewer than two unpaired electrons had our DFT code's light search for lower electronic states, and its standard one lowered none of 180 such states. In 139 defects, VASP's r²SCAN levels on the same structures differed by 0.02 eV on average (0.8% of the first layer's HSE06 gap).", "notes": ["In HSE06's charge 0 the H is no atom or hydride, but still a proton on an anion, and each electron beyond charge +1 lies on the stack's own atoms beside it.", "A cell of twice the area moves HSE06's energy of charge −1 by +0.25 eV, so the values aren't converged to better than that.", "The defect may have further levels in its own layer's wider gap, since a charge whose orbital lies in the bands of 4H-SiC can't be kept on it here.", "In charge −1 it lies 0.7 Å into the amorphous SiO₂ from interface 2, 4H-SiC(1-100) under SiO₂."], "conventions": "Edges, levels and orbitals count from each functional's own valence edge of 4H-SiC, where that layer comes nearest to the defect. A formation energy has the Fermi level there, and exchanges atoms with H₂ molecules. Atoms keep their numbers in the clean stack. The near atoms' places count from the defect's centre, with z across the layers. Each is at its periodic image nearest that, so a bond may cross the cell's edge. An IAO charge is an atom's charge in our DFT code's intrinsic atomic orbitals. A distortion includes any shift of whole layers against each other, which so small a cell can exaggerate.", "band_edges_eV": {"HSE06": {"4H-SiC": {"valence": 0.0, "conduction": 3.13}, "amorphous SiO₂": {"valence": -2.45, "conduction": 5.02}}, "HISS": {"4H-SiC": {"valence": 0.0, "conduction": 3.67}, "amorphous SiO₂": {"valence": -2.76, "conduction": 5.78}}, "TASK": {"4H-SiC": {"valence": 0.0, "conduction": 2.96}, "amorphous SiO₂": {"valence": -2.25, "conduction": 6.25}}, "r²SCAN": {"4H-SiC": {"valence": 0.0, "conduction": 2.6}, "amorphous SiO₂": {"valence": -2.02, "conduction": 4.34}}, "G₀W₀ from HSE06, in the bulk crystal, on HSE06's scale, with no like correction to the defect's levels": {"known_error": "G₀W₀'s edges aren't shown to be better than the hybrids'. It has no vertex terms or vibrations, its gap of Si is 1.41 eV, or 26% over the 1.12 measured at room temperature, and a start from r²SCAN made seven crystals' gaps 6 to 15% narrower.", "4H-SiC": {"valence": -0.68, "conduction": 3.01}}}, "lowest held charges as the Fermi level rises through the gap of 4H-SiC": {"HSE06": ["+1", "0", "−1"], "HISS": ["+1", "0", "−1"], "TASK": ["+1", "0", "−1"], "r²SCAN": ["+1", "0", "−1"]}, "charge_transition_levels": [{"charges": "+1/0", "eV": {"HSE06": 0.93, "HISS": 1.13, "TASK": 0.17, "r²SCAN": 0.33}, "against 4H-SiC": {"in the gap": ["HSE06", "HISS", "TASK", "r²SCAN"]}, "in_HSE06": {"both_charges_can_be_the_lowest": true, "that without the shift of the whole 4H-SiC against the rest": 6.7, "note": "The two charges differ in their bonds, so the distortion and any relaxation energy include that rebonding, which may have a barrier.", "from the edges of 4H-SiC, eV": {"over_valence": 0.93, "under_conduction": 2.2}, "from the edges of amorphous SiO₂, eV": {"over_valence": 3.38, "under_conduction": 4.09}, "eV in a cell of twice the area": 1.02}}, {"charges": "0/−1", "eV": {"HSE06": 0.95, "HISS": 1.41, "TASK": 0.49, "r²SCAN": 0.56}, "against 4H-SiC": {"in the gap": ["HSE06", "HISS", "TASK", "r²SCAN"]}, "in_HSE06": {"both_charges_can_be_the_lowest": true, "mass_weighted_distortion_angstrom_root_u": 6.0, "note": "The two charges differ in their bonds, so the distortion and any relaxation energy include that rebonding, which may have a barrier.", "from the edges of 4H-SiC, eV": {"over_valence": 0.95, "under_conduction": 2.18}, "from the edges of amorphous SiO₂, eV": {"over_valence": 3.4, "under_conduction": 4.07}, "at the fixed atoms of charge 0": {"vertical_level_eV": 2.53, "relaxation_energy_eV": 1.57}, "eV in a cell of twice the area": 1.13}}], "U = E(q+1) + E(q−1) − 2E(q), in eV, by q": {"0": {"HSE06": 0.02, "HISS": 0.29, "TASK": 0.33, "r²SCAN": 0.23}}, "charge_states": [{"charge": "+1", "formation_energy_eV": {"HSE06": -0.95, "HISS": -1.28, "r²SCAN": -0.49}, "in_HSE06": {"net_spin_moment_mu_B": 0, "atoms": [{"atom": "H266", "bonds_angstrom": {"O234": 1.021}, "iao_charge": 0.39}], "new_bonds_angstrom": {"O234–H266": 1.02}, "largest_move_of_a_host_atom_angstrom": {"within 5 Å": 0.16, "beyond": 0.03}, "included_correction_for_periodic_images_eV": 0.16, "near_atoms_angstrom": {"H266": [-0.18, -0.01, 0.5], "O234": [0.03, -1.01, 0.61], "O248": [-0.3, 1.51, 0.65], "Si168": [1.52, -1.46, -0.26], "O262": [1.75, -0.33, -1.32], "C6": [-0.3, -1.46, 2.06], "Si193": [1.14, 1.97, 1.4], "O258": [-2.43, -0.94, -0.71], "Si196": [-1.8, 1.87, 1.34], "O255": [-0.94, 0.02, -2.78], "O252": [2.67, -1.19, 0.82], "O256": [2.54, 1.63, 0.66], "Si175": [-1.86, -1.23, -2.2], "O264": [-2.98, 1.18, 0.5], "O241": [1.27, -2.91, -0.89], "Si23": [1.17, -0.78, 3.06], "C24": [1.13, 1.1, 3.04]}}, "change of HSE06's formation energy in a cell of twice the area, eV": -0.01, "higher_forms_without_the_electronic_search": {"r²SCAN": [{"eV_higher": 0.71, "net_spin_moment_mu_B": 0, "new_bonds_angstrom": {"C6–H266": 1.12, "Si18–H266": 1.78}, "broken_bonds_angstrom": {"C6–Si18": 2.64}}, {"eV_higher": 1.19, "net_spin_moment_mu_B": 0, "new_bonds_angstrom": {"Si4–H266": 1.66, "C6–H266": 1.12}, "broken_bonds_angstrom": {"Si4–C6": 2.62}}, {"eV_higher": 1.24, "net_spin_moment_mu_B": 0, "new_bonds_angstrom": {"C24–H266": 1.12}}]}}, {"charge": "0", "formation_energy_eV": {"HSE06": -0.02, "HISS": -0.16, "r²SCAN": -0.16}, "in_HSE06": {"net_spin_moment_mu_B": 1, "atoms": [{"atom": "H266", "bonds_angstrom": {"O234": 0.969}, "iao_charge": 0.39}, {"atom": "C6", "bonds_angstrom": {"Si18": 1.835, "Si23": 1.838, "Si4": 1.853}, "bond_angles_degrees": [114.3, 116.4, 117.8], "iao_charge": -0.85, "iao_charge_in_the_clean_stack": -0.58}, {"atom": "O234", "bonds_angstrom": {"H266": 0.969, "Si168": 1.617}, "bond_angles_degrees": [121.9], "iao_charge": -0.83, "iao_charge_in_the_clean_stack": -0.66}], "new_bonds_angstrom": {"O234–H266": 0.97}, "broken_bonds_angstrom": {"C6–O234": 2.64}, "largest_move_of_a_host_atom_angstrom": {"within 5 Å": 0.85, "beyond": 0.64}, "hirshfeld_spins": {"C6": 0.58}, "hyperfine_couplings_MHz": [{"atom": "C6", "isotope": "C-13", "isotropic": 102.9, "principal_values": [37.6, 37.7, 233.4]}, {"atom": "O234", "isotope": "O-17", "isotropic": -36.7, "principal_values": [-54.5, -27.9, -27.8]}, {"atom": "Si18", "isotope": "Si-29", "isotropic": 34.3, "principal_values": [33.2, 33.6, 36.2]}, {"atom": "Si23", "isotope": "Si-29", "isotropic": 34.1, "principal_values": [32.8, 33.8, 35.7]}], "localised_orbitals": [{"eV": 2.43, "spin": "down", "filling": 0.0, "share_on_the_near_atoms": 0.64, "largest_shares": {"C6": 0.51}}], "included_correction_for_periodic_images_eV": 0.0, "near_atoms_angstrom": {"H266": [0.0, 0.0, 0.0], "O234": [0.18, -0.94, -0.16], "O248": [-0.32, 1.58, 0.65], "Si168": [1.67, -1.49, -0.46], "Si193": [1.1, 1.97, 1.4], "O258": [-2.49, -1.0, -0.76], "O255": [-0.72, -0.02, -2.7], "C6": [-0.45, -1.52, 2.34], "O262": [2.38, -0.58, -1.53], "Si196": [-1.81, 1.85, 1.35], "Si175": [-1.69, -1.26, -2.15], "O252": [2.68, -1.22, 0.78], "O256": [2.5, 1.61, 0.65], "O264": [-2.96, 1.14, 0.49], "Si23": [1.09, -0.79, 3.02], "C24": [1.09, 1.11, 3.04], "O241": [1.41, -3.0, -1.0], "Si18": [-1.99, -0.78, 2.99], "Si4": [-0.47, -3.35, 2.04]}}, "change of HSE06's formation energy in a cell of twice the area, eV": 0.08, "higher_forms_without_the_electronic_search": {"r²SCAN": [{"eV_higher": 0.23, "net_spin_moment_mu_B": 1, "new_bonds_angstrom": {"O234–H266": 0.97}, "broken_bonds_angstrom": {"C6–O234": 2.74}}, {"eV_higher": 0.57, "net_spin_moment_mu_B": 1, "new_bonds_angstrom": {"C6–H266": 1.1, "Si175–O234": 1.85}, "broken_bonds_angstrom": {"C6–O234": 2.98}}, {"eV_higher": 2.32, "net_spin_moment_mu_B": 1, "new_bonds_angstrom": {"C6–H266": 1.09}, "broken_bonds_angstrom": {"C6–Si18": 2.9}}, {"eV_higher": 2.61, "net_spin_moment_mu_B": 1, "new_bonds_angstrom": {"O234–H266": 0.97}, "broken_bonds_angstrom": {"Si168–O234": 3.32}}]}}, {"charge": "−1", "formation_energy_eV": {"HSE06": 0.93, "HISS": 1.26, "r²SCAN": 0.39}, "in_HSE06": {"net_spin_moment_mu_B": 0, "atoms": [{"atom": "H266", "bonds_angstrom": {"C6": 1.102}, "iao_charge": 0.23}, {"atom": "C6", "bonds_angstrom": {"H266": 1.102, "Si18": 1.854, "Si23": 1.857, "Si4": 1.881}, "bond_angles_degrees": [106.1, 106.6, 107.3, 109.6, 113.1, 113.7], "iao_charge": -1.04, "iao_charge_in_the_clean_stack": -0.58}, {"atom": "O234", "bonds_angstrom": {"Si168": 1.592, "Si175": 1.798}, "bond_angles_degrees": [134.6], "iao_charge": -0.94, "iao_charge_in_the_clean_stack": -0.66}], "new_bonds_angstrom": {"C6–H266": 1.1, "Si175–O234": 1.8}, "broken_bonds_angstrom": {"C6–O234": 2.97}, "largest_move_of_a_host_atom_angstrom": {"within 5 Å": 1.39, "beyond": 0.79}, "included_correction_for_periodic_images_eV": 0.13, "near_atoms_angstrom": {"O234": [-0.01, -0.99, -0.73], "H266": [-0.49, -1.08, 1.14], "O248": [-0.36, 1.6, 0.66], "Si168": [1.48, -1.54, -0.64], "Si193": [1.06, 1.95, 1.36], "Si175": [-1.37, -1.21, -1.88], "C6": [-0.49, -1.47, 2.17], "O252": [2.29, -1.17, 0.74], "O258": [-2.43, -1.06, -0.59], "O255": [-0.66, 0.05, -2.81], "Si196": [-1.84, 1.85, 1.34], "O256": [2.47, 1.62, 0.63], "O262": [2.47, -0.78, -1.63], "Si23": [1.02, -0.8, 3.01], "O264": [-3.03, 1.16, 0.51], "C24": [1.06, 1.1, 3.03], "O241": [1.39, -3.13, -1.04], "Si18": [-2.01, -0.79, 2.99], "Si4": [-0.51, -3.34, 2.02]}}, "change of HSE06's formation energy in a cell of twice the area, eV": 0.25, "higher_forms_without_the_electronic_search": {"r²SCAN": [{"eV_higher": 0.57, "net_spin_moment_mu_B": 0, "new_bonds_angstrom": {"O234–H266": 1.04}, "broken_bonds_angstrom": {"C6–O234": 2.67}}, {"eV_higher": 1.5, "net_spin_moment_mu_B": 0, "new_bonds_angstrom": {"C6–H266": 1.1, "Si175–O234": 1.79}, "broken_bonds_angstrom": {"C6–O234": 3.14}}, {"eV_higher": 1.7, "net_spin_moment_mu_B": 0, "new_bonds_angstrom": {"C6–H266": 1.1, "Si23–O234": 1.7}, "broken_bonds_angstrom": {"C6–O234": 2.6, "Si23–C40": 2.92}}, {"eV_higher": 3.48, "net_spin_moment_mu_B": 0, "new_bonds_angstrom": {"Si18–H266": 1.8, "Si23–H266": 1.75, "Si50–H266": 1.82}}, {"eV_higher": 3.55, "net_spin_moment_mu_B": 0, "new_bonds_angstrom": {"Si23–H266": 1.78, "Si30–H266": 1.81, "Si55–H266": 1.76}}, {"eV_higher": 3.71, "net_spin_moment_mu_B": 0, "new_bonds_angstrom": {"Si193–H266": 1.54}}]}}], "agreement_of_the_functionals": {"formation_energies_of_one_sign": "3 of 3"}, "run_times": ["r²SCAN relaxation in our DFT code, 31 runs (265 to 266 atoms): 40 to 801 s each on 16 vCPUs (AMD EPYC, AMD EPYC 9755, Intel Xeon, Intel Xeon 6975P-C).", "search of the defect's forms with the learned potential PET-MAD, 2 runs (266 atoms): 635 to 711 s each on 16 vCPUs (AMD EPYC).", "r²SCAN single point with a search for lower states in our DFT code, 4 runs (265 to 266 atoms): 95 to 193 s each on 16 vCPUs (AMD EPYC, Intel Xeon, Intel Xeon 6975P-C).", "r²SCAN rough single points on the proposed forms in our DFT code, 6 runs (266 atoms): 95 to 220 s each on 16 vCPUs (AMD EPYC 9755, Intel Xeon, Intel Xeon 6975P-C).", "relaxations with a learned potential, and not DFT, 6 runs (266 atoms): 8 to 16 s each on one shared H100.", "HSE06 relaxation in our DFT code, 4 runs (265 to 266 atoms): 244 to 733 s each on 16 vCPUs (AMD EPYC, Intel Xeon).", "HSE06 single point with a search for lower states in our DFT code (265 atoms): 29 s on one H200.", "HSE06 single point with a search for lower states in our DFT code, 5 runs (266 atoms): 397 to 2,151 s each on 32 vCPUs (AMD EPYC, Intel Xeon).", "HISS single point with a search for lower states in our DFT code, 3 runs (266 atoms): 410 to 1,474 s each on 32 vCPUs (AMD EPYC, Intel Xeon).", "HISS single point with a search for lower states in our DFT code (265 atoms): 60 s on one H100.", "TASK single point with a search for lower states in our DFT code, 4 runs (265 to 266 atoms): 78 to 477 s each on 16 vCPUs (AMD EPYC, Intel Xeon).", "HSE06 relaxation in our DFT code, 2 runs (530 to 531 atoms): 26 to 54 s each on one H100.", "HSE06 relaxation in our DFT code, 2 runs (531 atoms): 436 to 805 s each on 32 vCPUs (AMD EPYC)."]}